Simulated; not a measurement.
{"formula": "Na2USnSe4", "space_group": "P2/m", "property": "band gap", "method": {"name": "HSE06, without phonons or spin–orbit coupling", "program": "dft", "known_error": "We have no test on such magnets, and in our tests on four magnetic dioxides of actinides HSE06 missed the measured gap by 0.3 eV on average."}, "notes": ["Whether the gap is direct is judged in the zone of the magnetic cell, which is twice as large as the crystal's primitive cell and folds its bands.", "Spin–orbit coupling, which is left out, splits a partly filled f shell, and may change this gap markedly.", "The remaining notes are on the crystal's structure and ground state.", "A partly filled 5f shell has several states in r²SCAN, and a calculation can end in one that is up to 0.1 eV per atom above the lowest, with another gap and another ranking of the magnetic orders.", "The ground state's moments on uranium are the spins alone, without the orbital moments that spin–orbit coupling brings. The real moments on uranium, and their order, may be quite different, or they may vanish.", "r²SCAN puts the filled 5f levels of uranium too high and the empty ones too low, so the real gap may be much wider than r²SCAN's.", "r²SCAN+rVV10 can choose the wrong magnetic order, or give one to a crystal that really has none."], "values": {"band_gap_eV": 1.48, "gap_type": "indirect", "least_direct_gap_eV": 1.53, "band_gap_with_spin_orbit_eV": null}, "structure": {"cell": {"a": 7.139, "b": 4.213, "c": 7.404, "beta": 109.33}, "sites": [["Na", "1a", 0, 0, 0], ["Na", "1f", 0, 0.5, 0.5], ["U", "1e", 0.5, 0.5, 0], ["Sn", "1g", 0.5, 0, 0.5], ["Se", "2m", 0.2659, 0, 0.7639], ["Se", "2n", 0.2662, 0.5, 0.2371]], "relaxed_in": "r²SCAN+rVV10", "starting_structure": "a calculated one from the Alexandria database"}, "ground_state": {"method": "r²SCAN+rVV10", "program": "dft", "energy_above_hull_meV_per_atom": 25, "band_gap_eV": 0.65, "band_gap_with_spin_orbit_eV": 0.53, "magnetic_order": "antiferromagnetic"}, "notes_on_the_results": {"notes": ["HSE06 with spin–orbit coupling isn't set up here for magnets. The change that the coupling makes in r²SCAN+rVV10 would leave a gap of 1.36 eV, but what it does to this partly filled shell there needn't hold in HSE06."]}, "run_times": {"this_property": ["HSE06 single point with band energies, 2 runs (16 atoms, 20 k-points, bands at 8 k-points, spin-polarised): 6.8 to 61 min each on 16 vCPUs.", "PBEsol+U single point, 3 runs (16 atoms, 6 k-points, spin-polarised): 24 to 84 s each on 4 vCPUs, summing to 2.9 min.", "PBEsol+U search for the lowest filling of the orbitals (16 atoms, 6 k-points, spin-polarised, light settings): 7.1 min on 4 vCPUs (Intel Xeon).", "Together these used 19 vCPU-hours."]}}